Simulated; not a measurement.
{"formula": "LaGaSnGe", "space_group": "Pmmm", "property": "relaxed structure and formation energy", "method": {"name": "r²SCAN", "program": "dft", "known_error": "On alloys and other crystals with few anions or none in our tests, it missed measured formation enthalpies by 0.05 eV per atom and volumes by 1.5% on average. Its competing phases and elements may have used any of our builds. Put on one zero, their energies agreed within 0.13 meV per atom in nine of ten, but about one magnetic run in fifty ended in another state."}, "notes": ["A learned potential took the relaxation's first steps, and DFT finished it. No distortion of lower symmetry was looked for, except any that an order of spins or orbitals brings, so the crystal may be unstable against one.", "The values with spin–orbit coupling rest on a further run, with no atom moved. All the others leave it out.", "The hull is built from a list of measured and predicted phases of these elements, in the same method. Most of those were relaxed by a learned potential and then loosely by DFT, which in a few left the potential's cell as it was.", "The states at the Fermi level are averaged over about 0.1 eV.", "Our list of phases has no other structure of this formula, so none was compared.", "r²SCAN puts grey tin, the reference for Sn, about 0.1 eV per atom too far below white tin, the metal (against the real difference in Mehl et al., arXiv:2010.07168). So a metal's formation energy can be about 0.1 eV too high for each Sn atom, as our fit to measured intermetallics also finds, with a wide scatter. That changes its energy above the hull only where elemental Sn is a competing phase."], "values": {"formation_energy_eV_per_atom": -0.497, "energy_above_hull_meV_per_atom": 148, "cohesive_energy_eV_per_atom": 3.97, "band_gap_eV": 0.0, "states_at_fermi_level_per_eV_per_atom": 0.42, "unenhanced_sommerfeld_coefficient_mJ_per_K2_per_mol_of_atoms": 0.99, "density_g_per_cm3": 6.98, "volume_Å3_per_atom": 23.8, "magnetic_order": "none", "formation_energy_with_spin_orbit_eV_per_atom": -0.498, "band_gap_with_spin_orbit_eV": 0.0, "states_at_fermi_level_with_spin_orbit_per_eV_per_atom": 0.41, "dimensions_of_bonding": 3, "is_polar": false, "nearest_neighbours_Å": {"Ga–Sn": 3.19, "La–Ge": 3.19}, "neighbours": {"La": "4 Ge at 3.19 Å, 4 Ga at 3.21 Å and 4 Sn at 3.30 Å [cuboctahedron]", "Ga": "4 Sn at 3.19 Å, 4 La at 3.21 Å and 4 Ge at 3.30 Å", "Sn": "4 Ga at 3.19 Å, 4 Ge at 3.21 Å and 4 La at 3.30 Å [cuboctahedron]", "Ge": "4 La at 3.19 Å, 4 Sn at 3.21 Å and 4 Ga at 3.30 Å [cuboctahedron]"}, "lowest_mixture_of_other_formulas": [{"formula": "LaGaGe", "space_group": "P3m1", "share_of_atoms": 0.75, "formation_energy_eV_per_atom": -0.86, "structure_is_from": "Alexandria"}, {"formula": "Sn", "share_of_atoms": 0.25}], "energy_above_that_mixture_meV_per_atom": 148}, "structure": {"cell": {"a": 4.382, "b": 4.638, "c": 4.684}, "sites": [["La", "1a", 0, 0, 0], ["Ga", "1d", 0.5, 0, 0.5], ["Sn", "1g", 0, 0.5, 0.5], ["Ge", "1f", 0.5, 0.5, 0]], "relaxed_in": "r²SCAN", "before_relaxation": {"source": "a calculated one from the Alexandria database", "space_group": "Pmmm", "cell": {"a": 4.361, "b": 4.684, "c": 4.69}, "sites": [["La", "1a", 0, 0, 0], ["Ga", "1d", 0.5, 0, 0.5], ["Sn", "1g", 0, 0.5, 0.5], ["Ge", "1f", 0.5, 0.5, 0]]}}, "notes_on_the_results": {"notes": ["The formation energy is relative to double hcp La, α-Ga, grey Sn and diamond Ge.", "No lower state came from starting with parallel or opposed spins."]}, "run_times": {"relaxation_and_ground_state": ["The learned potential PET-MAD, first guess at the structure, which DFT may not use (4 atoms): 10 s on 4 vCPUs (AMD EPYC).", "r²SCAN single point, 10 runs: from 5 s (4 atoms, 320 k-points, light settings) to 13 s (8 atoms, 160 k-points, spin-polarised, light settings) on 4 vCPUs (AMD EPYC), summing to 88 s.", "r²SCAN relaxation (4 atoms, 392 k-points, 5 steps): 15 s on 4 vCPUs (AMD EPYC).", "r²SCAN relaxation (4 atoms, 2,200 k-points, 5 steps): 13 s on 16 vCPUs (AMD EPYC).", "r²SCAN single point with band energies (4 atoms, 432 k-points, bands at 390 k-points): 19 s on 4 vCPUs (AMD EPYC).", "r²SCAN single point with density of states (4 atoms, 1,458 k-points): 15 s on 4 vCPUs (AMD EPYC).", "r²SCAN+SOC single point with density of states (4 atoms, 1,458 k-points): 21 s on 16 vCPUs (AMD EPYC).", "Together these used 19 vCPU-minutes."]}}